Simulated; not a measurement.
{"material": "amorphous C₈₀B₁₅Si₅ at 2.995 g/cm³", "nominal_atomic_percent": {"B": 15.0, "C": 80.0, "Si": 5.0}, "how_its_cells_were_made": "Learned potentials (NEPs) cooled 6 melts of about 100 atoms (starting temperature 4600 to 5100 K) at 11 to 660 K/ps, at the stated density. Of several coolings of each, the amorphous one of lowest energy was annealed by the learned potential PET-MAD. The amorphous ones were 6 from NEP89. VASP, in r²SCAN+rVV10 without spin, then relaxed each glass's atoms at 0 K. Springs hindered gas molecules from forming while it was hot. The density is an input. So fast a quench leaves far more dangling bonds than a real film has, and the composition may really crystallise or unmix.", "cell": "Number 4 of 6. One cell's values scatter about the glass's.", "atoms_in_the_cell": {"B": 14, "C": 78, "Si": 5}, "structure": {"method": "A learned potential's quench, last relaxed in r²SCAN+rVV10 by our DFT code.", "cubic_cell_side_angstrom": 8.799, "positions_angstrom": {"B": [[2.4, 4.01, 7.82], [3.42, 2.57, 0.46], [1.85, 0.39, 4.0], [1.12, 2.08, 4.29], [7.24, 7.63, 5.65], [3.87, 2.18, 5.08], [7.82, 4.52, 0.92], [2.38, 7.9, 6.77], [4.27, 4.06, 6.56], [5.45, 7.62, 7.53], [5.27, 7.58, 1.12], [6.35, 3.51, 7.91], [5.24, 7.16, 4.38], [4.27, 1.22, 7.44]], "C": [[2.59, 6.95, 8.08], [7.27, 3.06, 4.27], [4.62, 8.65, 2.11], [4.38, 3.78, 0.49], [6.26, 0.12, 6.06], [2.32, 1.03, 1.66], [5.59, 1.58, 0.67], [4.16, 1.26, 0.18], [3.71, 2.34, 6.59], [5.29, 2.3, 3.02], [6.88, 7.27, 1.03], [3.46, 5.92, 4.73], [3.87, 6.04, 8.14], [8.35, 2.7, 6.74], [6.48, 1.1, 7.17], [5.83, 3.1, 0.52], [4.13, 4.32, 1.85], [8.14, 1.17, 0.04], [2.9, 7.59, 0.7], [4.27, 6.87, 5.57], [7.35, 6.0, 7.9], [0.44, 6.34, 6.68], [6.5, 5.22, 5.21], [1.29, 0.41, 2.42], [3.51, 6.36, 3.2], [6.71, 2.49, 6.72], [4.11, 6.57, 0.8], [0.09, 2.34, 8.12], [7.8, 6.11, 0.52], [4.21, 7.95, 3.41], [3.8, 4.58, 8.09], [6.6, 0.8, 8.61], [3.28, 8.68, 4.39], [3.98, 5.68, 1.97], [1.81, 4.54, 5.24], [3.4, 4.51, 5.28], [7.33, 8.03, 2.13], [0.36, 6.81, 0.43], [7.04, 0.61, 2.51], [4.17, 3.36, 2.92], [0.75, 8.34, 5.01], [8.33, 1.96, 4.29], [6.55, 6.37, 4.43], [1.97, 6.19, 3.16], [0.26, 3.69, 0.23], [6.64, 4.93, 7.53], [1.35, 7.09, 5.7], [8.2, 7.44, 3.06], [7.48, 0.72, 3.97], [4.89, 6.36, 6.84], [0.68, 0.61, 5.97], [0.04, 1.81, 5.68], [2.18, 2.35, 1.28], [6.54, 3.14, 2.89], [5.66, 5.07, 6.41], [2.44, 2.62, 7.28], [6.22, 8.11, 8.75], [1.2, 6.14, 8.18], [6.77, 3.64, 1.64], [3.39, 3.36, 4.17], [6.3, 0.97, 4.86], [1.15, 4.65, 8.26], [5.6, 1.07, 2.11], [3.46, 0.23, 1.1], [8.2, 8.24, 4.35], [8.33, 5.05, 3.65], [7.95, 7.05, 6.97], [5.18, 1.79, 4.43], [3.62, 8.22, 5.8], [6.33, 2.43, 5.25], [1.47, 1.76, 7.69], [1.93, 6.07, 4.72], [4.84, 8.77, 6.7], [1.87, 3.47, 4.14], [7.66, 4.38, 4.77], [0.92, 3.12, 1.52], [7.69, 6.2, 3.51], [1.37, 0.37, 7.21]], "Si": [[1.25, 7.39, 1.94], [8.76, 8.32, 8.16], [1.11, 4.47, 2.85], [0.24, 4.49, 6.25], [8.63, 1.47, 1.84]]}}, "density": {"method": "It's an input.", "g_per_cm3": 2.99}, "pressure": {"method": "The static pressure at that density, in r²SCAN+rVV10 by our DFT code.", "known_error": "It was within 1.5 GPa of VASP's in 19 films. It depends on the quench, and isn't a prediction of a deposited film's stress.", "gpa": 9.5}, "thermal_conductivity": {"method": "Calculated by the harmonic theory of Allen and Feldman, in r²SCAN+rVV10 without spin, by our plane-wave PAW DFT code. That relaxed the cell's atoms again at its volume, to 0.003 eV/Å, and found its force constants by perturbation theory, at 500 eV and the k-point (¼, ¼, ¼). They were interpolated to 4×4×4 wavevectors. The long-ranged forces of the Born charges are left out in this cell, where the filled and empty levels at that k-point, which may be a defect's, lie within 0.5 eV, and the levels there are smeared by 0.05 eV. A mode's diffusivity sums its couplings to the others by the heat flux, and we gave that sum's delta function a Gaussian's standard deviation of 2.8 meV, which is four spacings of the lower half of the modes. The modes have Bose–Einstein statistics, and the structure is frozen at every temperature. Anharmonicity, the long free paths of sound waves, any electrons' heat and a film's interfaces are left out.", "known_error": "It failed its check, and can read far too low. For 17 films of silicon nitride, silicon and carbon at room temperature, it gave a median 0.7 of the measured value, and 0.4 to 1.0 for eight in ten. It told them apart no better than one constant does. Hydrogenated silicon came out at a third of the measured value, and a bulk diamond-like carbon at under a tenth. Three carbon films read 0.8 to 1.5 at room temperature, and 0.4 to 0.9 at 100 K.", "cautions": ["Some of these results are doubtful; see the notes after them."], "at_300_k_w_per_m_k": 1.83, "along_x_y_and_z_at_300_k_w_per_m_k": [1.65, 1.86, 1.99], "by_temperature_w_per_m_k": {"100 K": 0.429, "150 K": 0.818, "200 K": 1.21, "250 K": 1.55, "300 K": 1.83, "400 K": 2.25, "500 K": 2.52, "600 K": 2.7}, "notes_on_the_results": {"cautions": ["In this cell, halving or doubling the Gaussian changes the value at 300 K by 10%.", "In this cell, halving or doubling the Gaussian changes the value at 100 K by 34%."]}}, "run_times": ["r²SCAN+rVV10 relaxation, perturbation theory and Allen–Feldman sums in our DFT code (97 atoms): 252 s on 16 vCPUs (AMD EPYC)."]}